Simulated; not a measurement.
{"formula": "C10H12CdN2O8S2", "space_group": "P2_1/c", "property": "electric field gradients and quadrupole couplings", "method": {"name": "r²SCAN+rVV10", "program": "dft", "known_error": "In our tests on 74 crystals, 83 quadrupole couplings of various elements lay typically 10% from the measured ones, and within 25% four times in five, though small ones can be far off."}, "notes": ["The gradients are for atoms at rest. Vzz is the tensor's principal value of largest size. A coupling is the size of eQVzz/h, for the isotope's tabulated quadrupole moment Q (Stone, IAEA, INDC(NDS)-0833, 2021). A site's number counts its element's sites in the structure's order.", "Our tests had no ²H, and no ¹⁴N in a molecule. Where water or a CH₃, NH₃ or NH₄ group turns, a measured coupling is an average, and can be far smaller.", "The remaining notes are on the crystal's structure and ground state.", "The gap in r²SCAN+rVV10 is typically 20 to 30% too narrow, by our tests."], "caution": "Some of these results are doubtful; see the notes after them.", "values": {"sites": {"N": {"Vzz_1e21_V_per_m2": -7.03, "asymmetry": 0.2, "Vzz_axis": "at 61° to its shortest bond (to C)", "isotope": "14N", "quadrupole_coupling_size_MHz": 3.47, "highest_NQR_line_MHz": 2.78}, "H1": {"Vzz_1e21_V_per_m2": 2.71, "asymmetry": 0.07, "isotope": "2H", "quadrupole_coupling_size_MHz": 0.187, "highest_NQR_line_MHz": 0.144}, "H2": {"Vzz_1e21_V_per_m2": 3.52, "asymmetry": 0.13, "isotope": "2H", "quadrupole_coupling_size_MHz": 0.243, "highest_NQR_line_MHz": 0.19}, "H3": {"Vzz_1e21_V_per_m2": 3.4, "asymmetry": 0.12, "isotope": "2H", "quadrupole_coupling_size_MHz": 0.235, "highest_NQR_line_MHz": 0.183}, "H4": {"Vzz_1e21_V_per_m2": 2.77, "asymmetry": 0.05, "isotope": "2H", "quadrupole_coupling_size_MHz": 0.192, "highest_NQR_line_MHz": 0.146}, "H5": {"Vzz_1e21_V_per_m2": 2.81, "asymmetry": 0.09, "isotope": "2H", "quadrupole_coupling_size_MHz": 0.194, "highest_NQR_line_MHz": 0.15}, "H6": {"Vzz_1e21_V_per_m2": 2.84, "asymmetry": 0.04, "isotope": "2H", "quadrupole_coupling_size_MHz": 0.196, "highest_NQR_line_MHz": 0.149}, "Cd": {"Vzz_1e21_V_per_m2": 8.66, "asymmetry": 0.72}, "C1": {"Vzz_1e21_V_per_m2": 3.5, "asymmetry": 0.83}, "C2": {"Vzz_1e21_V_per_m2": 3.37, "asymmetry": 0.17}, "C3": {"Vzz_1e21_V_per_m2": 3.05, "asymmetry": 0.74}, "C4": {"Vzz_1e21_V_per_m2": 3.89, "asymmetry": 0.16}, "C5": {"Vzz_1e21_V_per_m2": -2.02, "asymmetry": 0.68}, "O1": {"Vzz_1e21_V_per_m2": -13.5, "asymmetry": 0.7, "isotope": "17O", "quadrupole_coupling_size_MHz": 8.38, "highest_NQR_line_MHz": 2.33}, "O2": {"Vzz_1e21_V_per_m2": 12.3, "asymmetry": 0.13, "isotope": "17O", "quadrupole_coupling_size_MHz": 7.6, "highest_NQR_line_MHz": 2.27}, "O3": {"Vzz_1e21_V_per_m2": 12.8, "asymmetry": 0.27, "isotope": "17O", "quadrupole_coupling_size_MHz": 7.91, "highest_NQR_line_MHz": 2.34}, "O4": {"Vzz_1e21_V_per_m2": 12.1, "asymmetry": 0.18, "isotope": "17O", "quadrupole_coupling_size_MHz": 7.51, "highest_NQR_line_MHz": 2.24}, "S": {"Vzz_1e21_V_per_m2": 0.83, "asymmetry": 0.5, "isotope": "33S", "quadrupole_coupling_size_MHz": 1.4, "highest_NQR_line_MHz": 0.727}}}, "structure": {"cell": {"a": 7.766, "b": 13.071, "c": 6.993, "beta": 95.41}, "sites": [["N", "4e", 0.2003, 0.1229, 0.1143], ["H", "4e", 0.0274, 0.2416, 0.057], ["H", "4e", 0.1237, 0.6644, 0.7327], ["H", "4e", 0.1531, 0.5726, 0.873], ["H", "4e", 0.2439, 0.1212, 0.6346], ["H", "4e", 0.3906, 0.0146, 0.179], ["H", "4e", 0.4488, 0.6717, 0.7635], ["Cd", "2a", 0, 0, 0], ["C", "4e", 0.1605, 0.2228, 0.1031], ["C", "4e", 0.2819, 0.2008, 0.6462], ["C", "4e", 0.363, 0.0958, 0.1706], ["C", "4e", 0.4515, 0.2286, 0.7026], ["C", "4e", 0.4916, 0.168, 0.2155], ["O", "4e", 0.0752, 0.5982, 0.7651], ["O", "4e", 0.1971, 0.7167, 0.1508], ["O", "4e", 0.2382, 0.582, 0.394], ["O", "4e", 0.306, 0.5494, 0.0667], ["S", "4e", 0.2943, 0.6261, 0.2171]], "relaxed_in": "r²SCAN+rVV10", "starting_structure": "a measured one from the Crystallography Open Database"}, "ground_state": {"method": "r²SCAN+rVV10", "program": "dft", "energy_above_hull_meV_per_atom": 209, "magnetic_order": "none"}, "notes_on_the_results": {"notes": ["By Löwdin's projections, N's p orbital along the axis of Vzz holds 1.59 electrons, and the two across it 1.19 each on average. These counts move charge from anions to cations, so they compare only between sites with like neighbours, and to about 0.03 electron. In our tests such counts followed large changes of a gradient, but not always those of about 10%.", "Where the asymmetry is near 1, Vzz's sign and axis say little.", "The remaining notes are on the crystal's structure and ground state.", "Its volume ends 5% smaller than in the measured structure from which it began. The calculation leaves out thermal and zero-point expansion."]}, "run_times": {"this_property": ["r²SCAN+rVV10 single point with electric field gradients (70 atoms, 60 k-points): 22 s on 16 vCPUs (AMD EPYC).", "r²SCAN+rVV10 single point (70 atoms, 60 k-points): 43 s on 16 vCPUs (AMD EPYC).", "Together these used 17 vCPU-minutes."]}}